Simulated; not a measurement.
{"formula": "Sc6HfIn5", "space_group": "Immm", "property": "orbital make-up of the electronic states", "method": {"name": "r²SCAN, with Löwdin's projections of the states", "program": "our DFT code", "known_error": "In our tests on 61 crystals, our DFT code and VASP agreed within 0.05 eV on a centre and 1 point on a share nine times in ten, but another choice of orbitals often changes a share by 10 to 60% of itself, and typically moves a centre by 0.1 eV, or by 0.3 for an early metal's d and 0.7 for a metal's p."}, "notes": ["Our DFT code projects the states on free atoms' orbitals, made orthogonal by Löwdin's method, and our own script averages over energy, so counts and shares are approximate.", "A shell's centre is the mean energy of the middle 80% of its filled states, over all its element's atoms, and its marks are the means around their 10% and 90% points. Its count includes its share of the bonds, so a formally empty shell has one too.", "Energies are from the Fermi level, and states are counted down to −17 eV. A shell may have gaps between its marks, so its centre is a mean and needn't be a level. Weight in a distant band can pull a mark far out, and the centre too.", "Densities of states are of both spins, and are converged to about 5%, except beside narrow peaks and in dips. Those at the Fermi level are averaged over about 0.1 eV, so beside a steep edge they take in its tail.", "The rest of the states lies in shells that aren't named, such as most elements' outer s, or in no orbital, as between the atoms. Most metals' empty p shells aren't projected on, so their neighbours' counts and shares take in part of that weight.", "The d shell of Sc is wide enough to take in part of the neighbours' states, so its weight in the filled states and at the Fermi level can be too high.", "These states are calculated without spin–orbit coupling, which would split Hf 5d and In 5p."], "caution": "The crystal's structure or ground state is in some doubt; see the notes after the results.", "structure": {"cell": {"a": 4.614, "b": 8.357, "c": 14.028}, "sites": [["Sc", "4g", 0, 0.2595, 0], ["Sc", "8l", 0, 0.2466, 0.332], ["Hf", "2b", 0, 0.5, 0.5], ["In", "2c", 0.5, 0.5, 0], ["In", "4i", 0, 0, 0.1544], ["In", "4j", 0.5, 0, 0.3291]], "relaxed_in": "r²SCAN", "starting_structure": "a calculated one from the Alexandria database"}, "values": {"filled_shells": {"Sc 3d": {"electrons_per_atom": 1.8, "centre_eV": -1.4, "lower_mark_eV": -4.4, "upper_mark_eV": -0.2}, "Hf 5d": {"electrons_per_atom": 3.1, "centre_eV": -1.31, "lower_mark_eV": -3.9, "upper_mark_eV": -0.3}, "In 5s": {"electrons_per_atom": 1.2, "centre_eV": -5.93, "lower_mark_eV": -7.8, "upper_mark_eV": -2.9}, "In 5p": {"electrons_per_atom": 2.5, "centre_eV": -2.39, "lower_mark_eV": -5.7, "upper_mark_eV": -0.7}}, "states_at_the_fermi_level_per_eV_per_atom": 0.69, "mean_states_per_eV_per_atom_in_ranges_from_the_fermi_level": {"−1.5 to 0 eV": 0.72, "−0.3 to 0 eV": 0.65, "0 to 0.3 eV": 0.86, "0 to 1.5 eV": 0.89}, "shares_at_the_fermi_level_percent": {"Sc 3d": 64, "Hf 5d": 18, "In 5p": 12, "In 5s": 1, "the rest": 6}, "states_at_the_fermi_level_per_eV_per_atom_of_its_element": {"Sc 3d": 0.88, "Hf 5d": 1.45, "In 5s": 0.013, "In 5p": 0.2}}, "ground_state": {"method": "r²SCAN", "program": "our DFT code", "energy_above_hull_meV_per_atom": 58, "magnetic_order": "ferromagnetic"}, "notes_on_the_results": {"notes": ["Within 1.5 eV of the Fermi level the density of states, per eV and atom and averaged over about 0.1 eV, is highest (1.05) at +0.70 eV. Within 1.5 eV of the Fermi level it is lowest (0.63) at −1.40 eV.", "The remaining notes are on the crystal's structure and ground state.", "DFT often gives a metal weak moments that the real one lacks, so this one's may not be real."]}, "run_times": {"this_property": ["Our DFT code, r²SCAN single point with density of states (12 atoms, 8×8×8 k-mesh, 15×15×15 k-mesh for the density of states, spin-polarised): 14 min on 16 vCPUs (AMD EPYC).", "Our DFT code, r²SCAN single point with density of states (12 atoms, 12×12×12 k-mesh, 15×15×15 k-mesh for the density of states, spin-polarised): 11 min on 32 vCPUs (Intel Xeon).", "Our DFT code, r²SCAN single point with density of states, with its SCF unconverged (12 atoms, 12×12×12 k-mesh, 15×15×15 k-mesh for the density of states, spin-polarised): 15 min on 16 vCPUs (AMD EPYC).", "Together these used 14 vCPU-hours."]}}